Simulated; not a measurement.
{"formula": "Zr3TiBi2", "space_group": "Immm", "property": "surface energy and work function", "of": {"face": "(1 0 1)", "terminations": ["half a plane of Zr, with Ti at 0.66 Å beneath it as cut", "half a plane of Zr, with Bi at 0.77 Å beneath it as cut"]}, "method": {"name": "r²SCAN on a slab", "program": "dft", "known_error": "In our r²SCAN tests on four faces of Fe and Ni, work functions were 0.25 to 1.0 eV too low, and Fe's mean surface energy matched measurement; other magnets' are untested."}, "notes": ["The slab was started in the crystal's magnetic order, and no other was tried at the face.", "The surface stress is rough: in our test on one face of a metal, it went from 0.8 to 1.9 N/m with the mesh and the thickness.", "The moments are sizes, for each element's outermost atoms, however deep those lie. Each is within a sphere whose radius is about 0.4 of its atom's shortest bond, so a change in that bond at the face changes the value by that alone.", "The cut leaves half of one plane on each side, and a face that ends in a whole plane can have very different values.", "The cut breaks 12.8 Zr–Bi (3.00 to 3.01 Å), 8.5 Zr–Ti (2.95 to 3.49 Å), 5.7 Ti–Bi (2.96 Å) and 5.7 Zr–Zr (3.39 Å) bonds per nm², for the two new faces together.", "The slab's two sides differ, so its energy and stress are their means, and any pair of numbers is in the order of the terminations.", "The slab is bare and stoichiometric. A learned potential (PET-OMat) chose its cut and starting positions, from which r²SCAN relaxed it, with its middle held. A reconstruction may have been missed, and no other thickness was tried.", "The values leave out spin–orbit coupling."], "caution": "The crystal's structure or ground state is in some doubt; see the notes after the results.", "structure": {"cell": {"a": 4.018, "b": 4.333, "c": 15.803}, "sites": [["Zr", "2a", 0, 0, 0], ["Zr", "4j", 0.5, 0, 0.1728], ["Ti", "2c", 0.5, 0.5, 0], ["Bi", "4j", 0.5, 0, 0.3627]], "relaxed_in": "r²SCAN", "starting_structure": "a calculated one from the Alexandria database", "slab": {"atoms": 48, "thickness_A": 15.6, "surface_cell": {"a": 8.43, "b": 8.67, "gamma": 75.1}}}, "values": {"mean_surface_energy_J_per_m2": 1.4, "work_function_eV": [3.33, 3.62], "mean_tensile_surface_stress_averaged_over_directions_N_per_m": 0.4, "outer_atoms_move_out_from_slab_middle_A": [{"Zr": -0.41}, {"Zr": -0.77}], "moment_within_spheres_of_topmost_atoms_μB": [{"Ti": 1.36}, {"Ti": 1.06}], "their_moment_within_spheres_in_the_crystal_μB": [{"Ti": 0.97}, {"Ti": 0.97}]}, "ground_state": {"method": "r²SCAN", "program": "dft", "energy_above_hull_meV_per_atom": 0, "magnetic_order": "antiferromagnetic"}, "notes_on_the_results": {"notes": ["Relaxing forms new Ti–Ti bonds of 3.06 Å.", "Another cut of this face gives 1.48 J/m², as the mean of its two sides.", "Another cut of this face gives 1.35 J/m², as the mean of its two sides.", "Another cut of this face gives 1.44 J/m².", "The remaining notes are on the crystal's structure and ground state.", "Only some starts reach its moments, and DFT often gives such a metal moments that the real one lacks, so this one's may not be real.", "In its magnetic order, a distortion strains the crystal by up to 0.2% and shifts atoms by up to 0.02 Å, which is averaged out in the structure that is given."]}, "run_times": {"this_property": ["The learned potential PET-OMat, first guess at the structure, which DFT may not use (12 atoms): 10 s on 4 vCPUs (AMD EPYC).", "The learned potential PET-OMat, screening and relaxations of candidate slabs, 3 runs (at most 96 atoms): from 89 s (1 face) to 3.5 min (12 faces) on 16 vCPUs (AMD EPYC), summing to 6.5 min.", "r²SCAN relaxation in a fixed cell, 8 runs (spin-polarised, cell with vacuum): from 42 s (24 atoms, 45 k-points, 5 steps) to 24 min (48 atoms, 25 k-points, 8 steps) on 16 vCPUs, summing to 1.9 h.", "r²SCAN single point, 12 runs (spin-polarised): from 65 s (12 atoms, 819 k-points) to 16 min (48 atoms, 49 k-points, cell with vacuum) on 16 vCPUs, summing to 84 min.", "Together these used 54 vCPU-hours.", "These runs were for 8 cuts of its faces together."]}}